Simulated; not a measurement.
{"formula": "Pt2Si", "space_group": "I4/mmm", "property": "Seebeck coefficient against doping and temperature", "of": {"carriers": "holes"}, "method": {"name": "Boltzmann equation at a constant relaxation time, on r²SCAN's bands with spin–orbit coupling", "program": "The DFT code and BoltzTraP2 26.3.1", "known_error": "In our tests on six undoped semimetals at 300 K, it had the wrong sign in four, and missed the measured coefficients by 9 to 177 μV/K. In later tests with the DFT code on ScAs and WSi₂, whose bands overlap by over 1 eV, it had the right signs, and missed their small coefficients by up to 7 μV/K. Our only test on a doped crystal whose bands overlap by over 0.1 eV in r²SCAN was Cu₃SbSe₄, which is really a semiconductor, and there it missed measured coefficients by up to 340 μV/K."}, "notes": ["Each mass is that of one parabolic band with as many holes and the same conductivity or Seebeck coefficient. Those are of the holes alone, and count the undoped crystal's own among them. The Seebeck mass is null where no such band was found.", "The values without an axis are for grains of all orientations side by side.", "While one sign of carrier conducts, the coefficient depends on how the relaxation time changes with energy, and not on its length. The second set of values has scattering in proportion to the density of states, which in doped crystals missed measurements by more, nearly always falling short, and sometimes had the wrong sign. Among undoped semimetals it had the measured sign in CoSi, NbP, NbAs, TaAs and ScAs, but on r²SCAN's bands not in Fe₂VAl.", "Doping only moves the Fermi level in the static crystal's bands, which is crude at 10²¹ per cm³. Phonon drag and polarons are left out, and whether the crystal can be so doped or so heated isn't calculated."], "caution": "Some of these results are doubtful; see the notes after them.", "values": {"seebeck_coefficient_microvolt_per_K": null}, "structure": {"cell": {"a": 3.945, "c": 5.952}, "sites": [["Pt", "4d", 0, 0.5, 0.25], ["Si", "2a", 0, 0, 0]], "relaxed_in": "r²SCAN", "starting_structure": "a measured one from the Crystallography Open Database"}, "ground_state": {"method": "r²SCAN", "program": "dft", "energy_above_hull_meV_per_atom": 0, "magnetic_order": "none"}, "notes_on_the_results": {"notes": ["The interpolation misses further points by about 18 meV, which is more than our check allows. So the figures are only a guide, and aren't counted as this crystal's values.", "The undoped crystal's own electrons and holes change the coefficient by 10 μV/K or more up to 10²¹ per cm³ at 300 K, up to 10²¹ at 600 K and up to 10²¹ at 900 K, and the second set's often at heavier doping and lower temperature too. Those values, of which some even have their sign reversed, hang on the overlap, and on giving electrons and holes the same relaxation time.", "The bands have an overlap of 3.65 eV, against an overlap of 4.16 eV without spin–orbit coupling. A narrow gap or an overlap can change much with the method, and these results with it.", "Within 0.3 eV of their top, the valence bands have maxima at a point near k = (0, 0, 0.1) (2 valleys). Here k is in the reciprocal axes of the conventional cell. Valleys with a barrier of under 15 meV between them count as one.", "BoltzTraP2 interpolated the bands from 751 k-points that symmetry leaves distinct, and misses further points in and around the overlap by about 18 meV.", "If the real crystal has a gap, even HSE06 may leave it too narrow or closed, since the structure was relaxed without one, which can move the bonds that set it.", "The undoped values hang on the overlap, and the coefficient above all on the assumption that electrons and holes have the same relaxation time.", "No doping that was calculated gives the coefficient the carriers' own sign, so they have no power factor."]}, "run_times": {"this_property": ["r²SCAN+SOC single point with band energies (3 atoms, 1,152 k-points, bands at 84 k-points): 14 s on 4 vCPUs (AMD EPYC).", "r²SCAN+SOC single point with band energies, 3 runs (3 atoms, 1,152 k-points): from 5 s (bands at 253 k-points) to 10 s (bands at 286 k-points) on 16 vCPUs (AMD EPYC), summing to 23 s.", "BoltzTraP2, band interpolation and Boltzmann transport (3 atoms, 7 bands, 751 irreducible k-points): 47 s on 4 vCPUs (Intel Xeon).", "BoltzTraP2, band interpolation and search for valleys (3 atoms, 7 bands, 751 irreducible k-points): 40 s on 4 vCPUs (Intel Xeon).", "Together these used 13 vCPU-minutes."]}}